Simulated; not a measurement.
{"formula": "Ti2RhAu", "space_group": "P4/mmm", "property": "Bader charges", "method": {"name": "r²SCAN, with Bader's analysis of the density", "program": "our DFT code", "known_error": "In our tests on over 100 crystals, our DFT code's and VASP's mean charges of an element differed by 0.01 e in the median, and by about 0.3 e at most, in perchlorates, where our DFT code's match a calculation with all the electrons."}, "notes": ["A Bader charge is not an oxidation state: in a salt it's usually smaller, and in an alloy it also counts how the atoms share the space.", "Our own script averages the atoms' charges, and gives any maximum of the density on a bond between two like atoms of a non-metal or metalloid to those atoms.", "Electrons between the atoms, as in an electride, count as an atom's unless the density has a maximum there.", "The values leave out spin–orbit coupling.", "The remaining notes are on the crystal's structure and ground state.", "r²SCAN can give a metal moments that are too large, or that the real one lacks, and can choose the wrong order."], "structure": {"cell": {"a": 4.013, "c": 3.872}, "sites": [["Ti", "2e", 0, 0.5, 0.5], ["Rh", "1a", 0, 0, 0], ["Au", "1c", 0.5, 0.5, 0]], "relaxed_in": "r²SCAN", "starting_structure": "a calculated one from the Alexandria database"}, "values": {"mean_charges_e": {"Ti": 1.32, "Rh": -1.12, "Au": -1.52}, "mean_basin_volumes_Å3": {"Ti": 10.4, "Rh": 19.6, "Au": 22.0}}, "ground_state": {"method": "r²SCAN", "program": "our DFT code", "energy_above_hull_meV_per_atom": 68, "magnetic_order": "antiferromagnetic"}, "run_times": {"this_property": ["Our DFT code, r²SCAN single point with Bader charges (8 atoms, 1,728 k-points, spin-polarised): 32 s on 16 vCPUs (Intel Xeon)."]}}